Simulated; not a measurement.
{"formula": "Ca3Ni4In2", "space_group": "C2/m", "property": "optical response and colour of a metal", "method": {"name": "r²SCAN", "program": "dft", "known_error": "In our tests on 21 metals, its reflectance near 633 nm missed the measured one by 4 percentage points in the median, but by 19 to 28 in copper, TiN and AuAl₂, and in an earlier test by 38 in VN."}, "notes": ["The spectrum is that of independent particles, without local fields or spin–orbit coupling. The free electrons' damping isn't calculated, but taken as 0.1 eV. The transitions between bands are smeared by 0.1 eV, and their lifetimes, which would smooth peaks and dips, are left out.", "A reflectance is a flat surface's at normal incidence, and the colour is that of its mirror reflection in daylight. They and ε are means over polarisations. The film is free-standing and has that mean ε, and the sunlight is AM1.5G. The sphere is far smaller than the wavelength, and a value for a range is a mean over photon energy.", "The lowest plasmon is taken as the first energy at which ε₁ rises through zero with an ε₂ under 2, or under 5 if that zero is sharp. The strongest peak of energy loss can lie far higher. Over 8 eV ε₁ often grazes zero, so the plasmon can be many eV wide, and another zero could have counted. Its energy hasn't been tested against measurement."], "structure": {"cell": {"a": 10.322, "b": 4.282, "c": 8.412, "beta": 99.53}, "sites": [["Ca", "2a", 0, 0, 0], ["Ca", "4i", 0.3731, 0, 0.6197], ["Ni", "4i", 0.0798, 0, 0.6245], ["Ni", "4i", 0.2541, 0, 0.9205], ["In", "4i", 0.3222, 0, 0.2277]], "relaxed_in": "r²SCAN", "starting_structure": "a calculated one from the Open Quantum Materials Database"}, "values": {"unscreened_plasma_energy_of_free_electrons_eV": 4.11, "least_unscreened_plasma_energy_over_polarisations_eV": 2.68, "polarisation_of_plasmon_and_onset": "in the direction in which the crystal conducts best", "lowest_plasmon_eV": 11.16, "interband_onset_eV": null, "reflectance_percent": {"450 nm": 52, "550 nm": 52, "633 nm": 56, "650 nm": 56}, "permittivity_at_633_nm": {"ε1": -4.6, "ε2": 14}, "interband_ε2": {"0.5 eV": 67, "0.75 eV": 28, "1 eV": 16, "1.25 eV": 15, "1.5 eV": 15, "2 eV": 13, "3 eV": 8.3, "5 eV": 3.9}, "plasmonic_quality_−ε1/ε2_at_633_nm": 0.34, "colour_CIELAB": {"L*": 78, "a*": 2, "b*": 1, "C*": 2}, "sunlight_absorbed_by_an_opaque_piece_percent": 40, "daylight_through_a_10_nm_film_percent": 35, "width_of_hyperbolic_range_eV": 0.0, "absorption_of_a_small_sphere_in_water_um2_per_um3": {"400 to 700 nm": 23, "700 to 1350 nm": 6.9}, "mean_interband_ε2_from_800_to_2500_nm": 24}, "ground_state": {"method": "r²SCAN", "program": "dft", "energy_above_hull_meV_per_atom": 72, "magnetic_order": "none"}, "notes_on_the_results": {"notes": ["The free electrons' plasma energy is 4.11 eV (5.3 along b, 3.9 at 33° from c and 2.7 at 24° from a). The plasmon is given for light polarised in the direction in which the crystal conducts best. That polarisation's ε₁ first rises through zero at 5.84 eV, but with an ε₂ of 2.9 that is too damped to count as a plasmon. With such a loss a zero counts only if its width is under a fifth of its energy, and this one's width is 3.51 eV. The lowest zero that is sharp, or has little loss, is the plasmon at 11.16 eV.", "For light polarised in the direction in which the crystal conducts best, the ε₂ of the transitions between bands is already over 1 at 0.3 eV, the lowest energy that is looked at, so no onset is given. A clear window, in which it stays under 1 just above the plasmon, is looked for only where the plasmon lies under 5 eV.", "At 633 nm, by axis, ε is −7.9 + 16i at 32° from c, −6.4 + 11i along b and 0.47 + 13i at 23° from a. Depending on the polarisation, the reflectance runs from 46 to 62%, a contrast of 15 points by the unrounded values.", "Between 0.5 and 5 eV, a small sphere of it in water absorbs with its most prominent peak at 4.45 eV, where its cross-section for each volume is 106 μm² per μm³ and ε is −2.3 + 2.8i for the polarisation that absorbs most. The sphere's plasmon needs ε₁ near −3.5 and a small ε₂.", "From 1.09 eV to 2.79 eV, ε₁ is negative for one polarisation and positive for another, and that is the widest of several such stretches. But to count as hyperbolic it has to be larger in size than ε₂ in both, and no such range is 0.05 eV wide. Within that stretch it comes nearest at 1.44 eV, where ε is −15 + 14i along b and 6.4 + 12i at 15° from a."]}, "run_times": {"this_property": ["r²SCAN single point with independent-particle optics (9 atoms, 300 k-points, 154 bands, k·p interpolation between the k-points): 3.0 min on 4 vCPUs (AMD EPYC)."]}}